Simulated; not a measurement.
{"what": "the Hf 4f, Si 2p and O 1s XPS lines at a defect", "defect": "a vacancy of O", "place": "0.9 Å into the amorphous SiO₂ from interface 2, the first interface of SiO₂ with HfO₂", "stack": "HfO₂/SiO₂ on Si(001)", "series": ["XPS lines: the O vacancy in a stack of HfO₂/SiO₂ on Si(001), by its depth at interface 2, the first interface of SiO₂ with HfO₂"], "model": "The clean cell has 289 atoms and is 10.9 × 10.9 Å in the plane. It repeats 16 Å of Si, 6 Å of amorphous SiO₂, 10 Å of amorphous HfO₂ and 6 Å of amorphous SiO₂, with no vacuum. The cell is a periodic stack of 16 Å of Si(001), at its own r²SCAN lattice in the plane, and 10 Å of amorphous HfO₂, of about 9.5 g/cm³, with 6 Å of amorphous SiO₂ between them on each side. The channel's two faces have 24 Si–O and 4 Si–H bonds, and 2 Si–Si between their own atoms. The film has just enough oxygen to close every shell. The learned potentials NEP89 and PET-MAD melted the film and cooled it over about 160 ps, with restraints that kept the faces' chosen bonds, the layers and a small dipole, and kept it from crystallising. It was chosen from several such quenches for a clean gap and a weak field in the channel, in r²SCAN. r²SCAN made and undid 24 defects in it, to let it settle, and relaxed its atoms and its period. A real interface has many local structures, and this is only one model.", "method": "XPS binding energies by ΔSCF in VASP 6.6.1, with plane waves to 420 eV and PAW potentials, in the screened hybrid HSE06, the meta-GGA r²SCAN and the GGA PBEsol, each self-consistent. A binding energy is the total energy with one core electron taken from one atom, less the ground state's, with the atoms held. The valence electrons relax about the hole. The hole is spherical and has no spin, and the other core electrons are frozen, so there are no multiplets, spin–orbit splittings, satellites or widths. The structures were relaxed beforehand in our DFT code's HSE06. The runs have the one k-point (¼, ¼, ¼). The electron leaves the cell, and the hole's periodic images are removed by this study's own solution of Komsa and Pasquarello's model, with the layers' calculated optical permittivities. That leaves a lone hole at its nearest interface, with the thick layer on each side going on for ever, and with any layer of under 8.5 Å between them as it is. No layer has free carriers. The defect has the lowest form that a search found near its site, from starts that were built by rule or proposed by learned potentials. It's named as it was built, and its bonds show what it became. Only a few of the added and near atoms have a hole. Most near ones were picked for a bond to an added atom or for the largest change of their potential in our DFT code, so they aren't typical. Each charge has the spin that a search for lower electronic states found in our DFT code, and keeps it with the hole. Of the charges that stayed at the defect, those given are up to three that HSE06 has lowest as the Fermi level crosses the gap of Si, with the one at its top, and the neutral one of a bare O vacancy. None under −4 was tried, and those over +4 only for some impurities and added protons. The defect's own images are removed by that model too, with static permittivities, and its cell is lined up with the clean stack at the far atoms. The PAW files are H, Hf_sv_GW, O and Si_GW. VASP's warning from BRMIX comes once, as a charged cell's run starts from neutral atoms' densities, and is harmless there. Where mixing didn't settle, a run went on by direct minimisation, and any error from FEXCP is that first try's.", "known_errors": "Against measurements, this study's HSE06 values (r²SCAN's at metals) were off on average by 0.32 eV (28.4%) in 55 shifts of atoms at interfaces or defects (with the right sign in 50 of the 51 of 0.3 eV or more), 0.33 eV (12.1%) in 16 shifts between layers (with the right sign in 16 of the 16 of 0.3 eV or more) and 0.42 eV (42% of a typical shift of 1 eV) in 38 lines counted from another element's or from a metal's Fermi level. Our marks are 25% with nine right signs in ten for each of the first two groups, and 0.5 eV for the third. By those, the first misses. Without GeO₂'s values, whose miss led us to change Ge's PAW file, the first group was 0.29 eV (26.6%) off, and the first misses. 49 more measured values have no calculated one. A measured peak's assignment to a bonding is itself often inferred, and some were measured on another shell, as Ga's and Ge's 3d. Of the shifts in the first two groups, Si's 36 were 0.20 eV (10.8%) off; O's 12 were 0.50 eV (32.1%) off. As a test of the frozen core, HSE06's shifts between gas molecules were set against all-electron ΔSCF in PySCF: Hf 4f was, on average over 3 shifts, 0.29 eV (21%) too large; Si 2p was, on average over 5 shifts, 0.26 eV (12%) too large; O 1s was, on average over 15 shifts, 0.02 eV (1%) off. In r²SCAN, a cell of twice the area moved six shifts in three clean stacks by up to 0.04 eV (4% of a shift of 1 eV), and a 4 × 4 mesh of k-points by up to 0.01. A shift between two layers includes this model's interface dipole. Its error can only be judged from the band offsets, which have the functional's own error too. In our DFT code's HSE06 its barrier for holes from Si into amorphous SiO₂, as a mean over its interfaces, is 0.61 eV (14%) under the median of 4 laboratories' measurements. In our DFT code's HSE06 its barrier for holes from amorphous HfO₂ into amorphous SiO₂, as a mean over its interfaces, is 0.54 eV (53%) under the median of 2 laboratories' measurements. Over this study's defects the size checks average 0.02, 0.03 and 0.07 eV at charges 0, ±1 and ±2 (about 9, 3 and 6% of the initial-state changes), though far-reaching forms have none. At ±3 and ±4, where few have one, the correction for the defect's images averages 0.4 eV (25%). No higher charge has one, so those are the least sure. ", "notes": ["With the defect in charge +2, Hf260 lies 2.3 Å from its own site in the clean stack; Si282 lies 1.3 Å from its own site in the clean stack; 13 bonds beyond the defect's own atoms have formed or broken, so the changes include a rearrangement of the stack.", "With the defect in charge 0, some of its carriers may lie in one of the stack's own traps, and not on the defect; Si282 lies 1.4 Å from its own site in the clean stack; 12 bonds beyond the defect's own atoms have formed or broken, so the changes include a rearrangement of the stack.", "A hole and its periodic images can pull an empty level under the filled ones, and the lowest state then has electrons in that level, which sudden photoemission need not put there. Where that happened or was likely, or the run didn't settle, the value is instead that of the state which direct minimisation reaches from the ground state's orbitals, with no empty bands, of which VASP warns. That is so in HSE06, r²SCAN and PBEsol for Hf283 in the clean stack, Hf176 in the clean stack, Hf136 in the clean stack and Hf260 in the clean stack, and in PBEsol for O212 in the clean stack and O142 in the clean stack, and in r²SCAN and PBEsol for O247 in the clean stack, and in HSE06 and r²SCAN for Hf260 in charge 0.", "No value is given where a run didn't converge or gave no result. That is so in HSE06, r²SCAN and PBEsol for Hf260 in charge +2, and in HSE06 for Si282 in charge +2 and O264 in charge +2, and in PBEsol for Hf260 in charge 0.", "No value is given where the hole pulls an empty level under the filled ones, and draws electrons into it, which sudden photoemission need not do. That is so in r²SCAN and PBEsol for Si282 in charge +2 and O264 in charge +2."], "conventions": "A shift is positive where the binding energy is higher, and counts from a layer's mean line in the clean stack: Hf 4f from that of the amorphous HfO₂, Si 2p from that of the Si and O 1s from that of the amorphous SiO₂ between interfaces 1 and 2. A mean line is that of the layer's regular inner atoms, with their mean initial state and the mean screening of up to three of them. A shift's initial-state part is that of the core's Kohn–Sham level in the ground state, and its final-state part is the rest, which comes from how the hole is screened. Each binding energy is calculated as a difference from the same line in a gas, and put on an absolute scale by the measured Si 2p at 107.3 eV in SiH₄ (as given in Ozaki, arXiv:1607.05544, 2016) and O 1s at 539.9 eV in H₂O (as given in Huang, J. Chem. Theory Comput., 20, 7990, 2024). A shift uses no measured value. The valence edge of Si is its bulk's, at the layer's middle in the clean stack, in each functional's own bands, and a crystal's includes spin–orbit coupling. Its distance from this cell's last filled level is our DFT code's, with r²SCAN's for PBEsol. A measurement from the Fermi level is higher by that level's height over the edge. An IAO charge is an atom's charge in our DFT code's intrinsic atomic orbitals, in HSE06, without the hole. Atoms keep their numbers in the clean stack. A depth counts from the plane that divides two layers, which an interface's own atoms can lie on either side of. Interface 1 is the upper (001) face of Si under SiO₂. Interface 2 is the first interface of SiO₂ with HfO₂. Interface 3 is the second interface of SiO₂ with HfO₂. Interface 4 is the lower (001) face of Si under SiO₂. Added atoms follow the last. A change is an atom's binding energy with the defect, less its own in the clean stack. Places in Å count from the defect's centre, with z across the layers. In the model of the images the defect is three Gaussian charges of either sign, at that centre and 4 Å above and below it, which add up to its own and are fitted to the far atoms' levels. A size check is what a cell of twice the area, relaxed again, would add to a line's initial-state part, going by the potential at that atom in our DFT code's HSE06. The values don't include it.", "mean_lines_of_the_clean_stack": [{"line": "Si 2p", "layer": "Si", "inner_atoms": 64, "of_which_a_hole_counts_in_the_mean": 1, "shift_eV": "the zero", "Si 2p binding energy from the valence edge of Si, eV": {"HSE06": 99.13, "r²SCAN": 99.28, "PBEsol": 99.59}, "standard_deviation_of_their_initial_state_shifts_in_PBEsol_eV": 0.07, "slope_of_the_layer's_initial_state_shifts_along_z_in_PBEsol_eV_per_nm": 0.03, "part of the line that is screening by the other layers, in the continuum model, eV": 0.02}, {"line": "Si 2p", "layer": "amorphous SiO₂ between interfaces 1 and 2", "inner_atoms": 9, "of_which_a_hole_counts_in_the_mean": 3, "shift_eV": {"HSE06": 3.74, "r²SCAN": 3.83, "PBEsol": 3.45}, "Si 2p binding energy from the valence edge of Si, eV": {"HSE06": 102.87, "r²SCAN": 103.11, "PBEsol": 103.04}, "part of the line that is screening by the other layers, in the continuum model, eV": -0.54}, {"line": "O 1s", "layer": "amorphous SiO₂ between interfaces 1 and 2", "inner_atoms": 14, "of_which_a_hole_counts_in_the_mean": 3, "shift_eV": "the zero", "O 1s binding energy from the valence edge of Si, eV": {"HSE06": 531.96, "r²SCAN": 532.28, "PBEsol": 532.44}, "part of the line that is screening by the other layers, in the continuum model, eV": -0.54}, {"line": "Hf 4f", "layer": "amorphous HfO₂", "inner_atoms": 13, "of_which_a_hole_counts_in_the_mean": 3, "shift_eV": "the zero", "Hf 4f binding energy from the valence edge of Si, less that of gaseous HfF₄ from the vacuum, eV": {"HSE06": -8.32, "r²SCAN": -8.02, "PBEsol": -7.92}, "slope_of_the_layer's_initial_state_shifts_along_z_in_PBEsol_eV_per_nm": 0.02, "part of the line that is screening by the other layers, in the continuum model, eV": 0.01}, {"line": "O 1s", "layer": "amorphous HfO₂", "inner_atoms": 27, "of_which_a_hole_counts_in_the_mean": 3, "shift_eV": {"HSE06": -1.33, "r²SCAN": -1.4, "PBEsol": -1.32}, "O 1s binding energy from the valence edge of Si, eV": {"HSE06": 530.63, "r²SCAN": 530.88, "PBEsol": 531.12}, "slope_of_the_layer's_initial_state_shifts_along_z_in_PBEsol_eV_per_nm": 0.02, "part of the line that is screening by the other layers, in the continuum model, eV": 0.01}, {"line": "Si 2p", "layer": "amorphous SiO₂ between interfaces 3 and 4", "inner_atoms": 8, "of_which_a_hole_counts_in_the_mean": 3, "shift_eV": {"HSE06": 3.92, "r²SCAN": 4.01, "PBEsol": 3.61}, "Si 2p binding energy from the valence edge of Si, eV": {"HSE06": 103.06, "r²SCAN": 103.29, "PBEsol": 103.2}, "standard_deviation_of_their_initial_state_shifts_in_PBEsol_eV": 0.54, "slope_of_the_layer's_initial_state_shifts_along_z_in_PBEsol_eV_per_nm": -0.11, "part of the line that is screening by the other layers, in the continuum model, eV": -0.56}, {"line": "O 1s", "layer": "amorphous SiO₂ between interfaces 3 and 4", "inner_atoms": 16, "of_which_a_hole_counts_in_the_mean": 3, "shift_eV": {"HSE06": 0.06, "r²SCAN": 0.05, "PBEsol": 0.03}, "O 1s binding energy from the valence edge of Si, eV": {"HSE06": 532.02, "r²SCAN": 532.33, "PBEsol": 532.47}, "standard_deviation_of_their_initial_state_shifts_in_PBEsol_eV": 0.33, "slope_of_the_layer's_initial_state_shifts_along_z_in_PBEsol_eV_per_nm": -0.11, "part of the line that is screening by the other layers, in the continuum model, eV": -0.53}], "the_same_atoms_in_the_clean_stack": [{"atom": "Hf260", "place": "0.2 Å into the amorphous SiO₂ from interface 2", "bonds_angstrom": {"O221": 1.917, "O190": 2.031, "O259": 2.078, "O183": 2.079, "O249": 2.159, "O158": 2.325}, "iao_charge": 1.62, "Hf 4f shift, eV": {"HSE06": 0.05, "r²SCAN": 0.06, "PBEsol": 0.07}, "parts_of_PBEsol's_shift_eV": {"initial_state": -0.2, "final_state": 0.27}}, {"atom": "Si282", "place": "1.2 Å into the amorphous SiO₂ from interface 2", "bonds_angstrom": {"O190": 1.606, "O169": 1.621, "O139": 1.63, "O127": 1.634}, "iao_charge": 1.77, "Si 2p shift, eV": {"HSE06": 3.52, "r²SCAN": 3.59, "PBEsol": 3.21}, "parts_of_PBEsol's_shift_eV": {"initial_state": 1.26, "final_state": 1.95}}, {"atom": "O264", "place": "0.1 Å into the amorphous HfO₂ from interface 2", "bonds_angstrom": {"Si135": 1.563, "Hf216": 2.007}, "bond_angles_degrees": [126], "iao_charge": -0.86, "O 1s shift, eV": {"HSE06": -1.58, "r²SCAN": -1.61}, "parts_of_PBEsol's_shift_eV": {"initial_state": -1.09, "final_state": -0.44}}], "with_the_defect": [{"charge": "+2", "net_spin_moment_mu_B": 0, "place": "0.9 Å into the amorphous SiO₂ from interface 2", "new_bonds_angstrom": {"O121–Hf239": 2.31, "Hf140–O164": 2.3, "O143–Si282": 1.64, "Hf144–O215": 2.27, "O163–Hf260": 2.24, "O165–Hf274": 2.1, "O179–Hf245": 2.54, "O215–Si271": 1.64, "Hf239–O286": 2.26, "Hf260–O264": 2.08}, "broken_bonds_angstrom": {"O121–Hf253": 3.07, "Hf136–O165": 3.1, "O143–Si271": 3.01, "O158–Hf260": 3.67, "O215–Hf239": 3.74, "O215–Hf274": 3.04, "Hf239–O273": 2.91, "O259–Hf260": 4.56}, "atoms_with_a_hole": [{"atom": "Hf260", "which": "3.8 Å from the defect's centre", "place": "0.4 Å into the amorphous SiO₂ from interface 2", "bonds_angstrom": {"O221": 1.882, "O183": 1.925, "O264": 2.076, "O249": 2.11, "O163": 2.243}, "iao_charge": 1.62}, {"atom": "Si282", "which": "2.9 Å from the defect's centre", "place": "1.2 Å into the amorphous SiO₂ from interface 2", "bonds_angstrom": {"O169": 1.592, "O139": 1.628, "O127": 1.635, "O143": 1.643}, "iao_charge": 1.8}, {"atom": "O264", "which": "5.9 Å from the defect's centre", "place": "0.1 Å into the amorphous HfO₂ from interface 2", "bonds_angstrom": {"Si135": 1.595, "Hf260": 2.076, "Hf216": 2.298}, "bond_angles_degrees": [103, 118, 130], "iao_charge": -0.86}], "near_atoms_angstrom": {"O127": [-2.37], "O249": [1.28, 1.92, 0.67], "Si282": [-2.53, 1.38, -0.25], "O237": [1.56, -0.91, -2.28], "O220": [-1.19, -0.75, -2.59], "O139": [-1.54, 2.52], "O130": [-1.38, 0.69, 2.66], "Hf230": [-0.17, 2.2, 2.23], "O158": [1.01, 0.4, 3.01], "Si251": [0.17, -1.62, -2.76], "O169": [-2.37, 1.41, -1.83], "O289": [-0.07, -2.89, -1.75], "Si271": [-3.05, -0.76, 1.67], "O221": [3.36, 0.63, -0.99], "O215": [-1.97, -1.73, 2.44], "O259": [2.23, -2.67, 0.94], "Si269": [1.24, 3.46, -0.01], "Hf260": [3.38, 1.73, 0.54], "O264": [4.85, 3.12, 0.98]}, "PBEsol's initial-state changes of the near atoms' lines, with no hole, eV": {"O127 1s": 0.54, "O249 1s": 0.73, "Si282 2p": 0.58, "O237 1s": 0.4, "O220 1s": 0.47, "O139 1s": 0.38, "O130 1s": 0.45, "Hf230 4f": 0.51, "O158 1s": -0.08, "Si251 2p": 0.68, "O169 1s": 0.41, "O289 1s": 0.89, "Si271 2p": 0.71, "O221 1s": 0.85, "O215 1s": 0.52, "O259 1s": -0.54, "Si269 2p": 0.98, "Hf260 4f": 0.67}}, {"charge": "0", "net_spin_moment_mu_B": 0, "place": "0.9 Å into the amorphous SiO₂ from interface 2", "new_bonds_angstrom": {"O121–Hf239": 2.59, "O143–Si282": 1.63, "Hf144–O215": 2.2, "O165–Hf274": 2.14, "O179–Hf245": 2.64, "O215–Si271": 1.62, "Hf239–O286": 1.98}, "broken_bonds_angstrom": {"Hf136–O165": 3.03, "Hf140–O286": 3.2, "O143–Si271": 3.08, "O215–Hf239": 3.7, "O215–Hf274": 2.92, "Hf239–O273": 2.92}, "atoms_with_a_hole": [{"atom": "Hf260", "which": "2.5 Å from the defect's centre", "place": "at interface 2", "bonds_angstrom": {"O183": 1.907, "O221": 1.93, "O259": 2.056, "O249": 2.088, "O158": 2.169}, "iao_charge": 1.61, "size_check_eV": 0.06}, {"atom": "Si282", "which": "3.0 Å from the defect's centre", "place": "1.1 Å into the amorphous SiO₂ from interface 2", "bonds_angstrom": {"O139": 1.607, "O169": 1.61, "O127": 1.622, "O143": 1.626}, "iao_charge": 1.79, "parts_of_PBEsol's_shift_eV": {"initial_state": 1.42, "final_state": 2.02}, "parts_of_PBEsol's_change_eV": {"final_state": 0.06}}, {"atom": "O264", "which": "5.9 Å from the defect's centre", "place": "0.1 Å into the amorphous HfO₂ from interface 2", "bonds_angstrom": {"Si135": 1.561, "Hf216": 2.012}, "bond_angles_degrees": [126], "iao_charge": -0.86, "parts_of_PBEsol's_shift_eV": {"initial_state": -0.99, "final_state": -0.45}, "change_eV": {"HSE06": 0.08, "r²SCAN": 0.09, "PBEsol": 0.09}, "parts_of_PBEsol's_change_eV": {"initial_state": 0.1, "final_state": -0.01}, "size_check_eV": -0.02}], "near_atoms_angstrom": {"O249": [1.38, 1.84, 0.69], "Hf260": [2.31, -0.02, 0.88], "O127": [-2.44, -0.24, 0.36], "O139": [-1.57, 2.25, 0.42], "Si282": [-2.67, 1.26, -0.2], "O158": [1.21, 2.74], "O130": [-1.22, 0.63, 2.77], "O237": [1.41, -1.04, -2.57], "Hf230": [2.21, 2.18], "O221": [2.98, 0.17, -0.92], "O220": [-1.29, -0.69, -2.81], "O259": [2.27, -2.07, 0.9], "O164": [-0.82, -3.08, 0.52], "O169": [-2.5, 1.37, -1.8], "Si251": [-0.02, -1.67, -3.01], "Si271": [-3.08, -0.84, 1.72], "Si269": [1.42, 3.35, -0.01], "O264": [4.78, 3.27, 1.06]}, "PBEsol's initial-state changes of the near atoms' lines, with no hole, eV": {"O139 1s": -0.09, "O237 1s": 0.04, "Hf230 4f": 0.03, "O221 1s": 0.2, "O220 1s": 0.2, "Si251 2p": 0.03, "Si269 2p": 0.08}}], "agreement_of_the_functionals_on_the_changes": {"margin": 0.1, "all methods": {"on_each_atom's_sign": {"agree": 2, "disagree": 0, "too_close_to_tell": 1}, "on_each_pair's_order": {"agree": 2, "disagree": 0, "too_close_to_tell": 1}}, "r²SCAN against HSE06": {"on_each_atom's_sign": {"agree": 2, "disagree": 0, "too_close_to_tell": 1}, "on_each_pair's_order": {"agree": 2, "disagree": 0, "too_close_to_tell": 1}, "mean_difference": 0.0, "mean_absolute_difference_as_percent_of_the_mean_size": 3.8, "mean_absolute_difference_in_changes_between_atoms_as_percent_of_their_mean_size": 13.3}, "PBEsol against HSE06": {"on_each_atom's_sign": {"agree": 1, "disagree": 0, "too_close_to_tell": 1}, "on_each_pair's_order": {"agree": 1, "disagree": 0}, "mean_difference": 0.01, "mean_absolute_difference_as_percent_of_the_mean_size": 6.9, "mean_absolute_difference_in_changes_between_atoms_as_percent_of_their_mean_size": 0.0}}, "median minutes for one hole on 32 CPUs, with each functional starting from the last one's orbitals": {"PBEsol": 8.4, "r²SCAN": 9.7, "HSE06": 69.1}, "run_times": ["single points of the ground state in VASP, in PBEsol, then r²SCAN, then HSE06, 3 runs (288 to 289 atoms): 4,822 to 8,290 s each on 32 vCPUs (AMD EPYC).", "single points with a core hole in VASP, in PBEsol, then r²SCAN, then HSE06, 22 runs (288 to 289 atoms): 3,498 to 16,889 s each on 32 vCPUs (AMD EPYC, Intel Xeon).", "single points with a core hole and no empty bands in VASP, from PBEsol's ground state, in PBEsol, then r²SCAN, then HSE06, 5 runs (288 to 289 atoms): 14,386 to 22,446 s each on 32 vCPUs (AMD EPYC, Intel Xeon).", "single points with a core hole and no empty bands in VASP, from PBEsol's ground state, in PBEsol, 2 runs (289 atoms): 445 to 463 s each on 32 vCPUs (AMD EPYC).", "single points with a core hole and no empty bands in VASP, from PBEsol's ground state, in PBEsol, then r²SCAN, 2 runs (288 to 289 atoms): 1,082 to 3,273 s each on 32 vCPUs (AMD EPYC)."]}